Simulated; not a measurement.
{"formula": "CuZnS2", "space_group": "R3m", "property": "orbital make-up of the electronic states", "method": {"name": "r²SCAN, with Löwdin's projections of the states", "program": "our DFT code", "known_error": "In our tests on 61 crystals, our DFT code and VASP agreed within 0.05 eV on a centre and 1 point on a share nine times in ten, but another choice of orbitals often changes a share by 10 to 60% of itself, and typically moves a centre by 0.1 eV, or by 0.3 for an early metal's d and 0.7 for a metal's p."}, "notes": ["Our DFT code projects the states on free atoms' orbitals, made orthogonal by Löwdin's method, and our own script averages over energy, so counts and shares are approximate.", "A shell's centre is the mean energy of the middle 80% of its filled states, over all its element's atoms, and its marks are the means around their 10% and 90% points. Its count includes its share of the bonds, so a formally empty shell has one too.", "In our tests against measurement (in arXiv:1505.05245 and arXiv:2007.11150), r²SCAN put the d states of Zn and Cd 1.6 to 3.2 eV too high.", "Energies are from the Fermi level, and states are counted down to −12 eV, or −17 for Zn 3d and S 3p. A shell may have gaps between its marks, so its centre is a mean and needn't be a level. Weight in a distant band can pull a mark far out, and the centre too.", "Densities of states are of both spins, and are converged to about 5%, except beside narrow peaks and in dips. Those at the Fermi level are averaged over about 0.1 eV, so beside a steep edge they take in its tail.", "The rest of the states lies in shells that aren't named, such as most elements' outer s, or in no orbital, as between the atoms. Most metals' empty p shells aren't projected on, so their neighbours' counts and shares take in part of that weight."], "structure": {"cell": {"a": 3.719, "c": 18.411}, "sites": [["Cu", "3a", 0, 0, 0], ["Zn", "3a", 0, 0, 0.4973], ["S", "3a", 0, 0, 0.3711], ["S", "3a", 0, 0, 0.8754]], "relaxed_in": "r²SCAN", "starting_structure": "a calculated one from the Alexandria database"}, "values": {"filled_shells": {"Cu 3d": {"electrons_per_atom": 9.5, "centre_eV": -2.4, "lower_mark_eV": -4.0, "upper_mark_eV": -0.8}, "Zn 3d": {"electrons_per_atom": 10.0, "centre_eV": -6.44, "lower_mark_eV": -6.7, "upper_mark_eV": -5.4}, "S 3p": {"electrons_per_atom": 5.0, "centre_eV": -3.08, "lower_mark_eV": -5.6, "upper_mark_eV": -0.6}}, "states_at_the_fermi_level_per_eV_per_atom": 0.46, "mean_states_per_eV_per_atom_in_ranges_from_the_fermi_level": {"−1.5 to 0 eV": 0.81, "−0.3 to 0 eV": 0.6, "0 to 0.3 eV": 0.39, "0 to 1.5 eV": 0.17}, "shares_at_the_fermi_level_percent": {"S 3p": 59, "Cu 3d": 35, "Zn 3d": 2, "the rest": 5}, "states_at_the_fermi_level_per_eV_per_atom_of_its_element": {"Cu 3d": 0.65, "Zn 3d": 0.03, "S 3p": 0.54}}, "ground_state": {"method": "r²SCAN", "program": "our DFT code", "energy_above_hull_meV_per_atom": 47, "magnetic_order": "none"}, "notes_on_the_results": {"notes": ["Within 1.5 eV of the Fermi level the density of states, per eV and atom and averaged over about 0.1 eV, is highest (1.03) at −0.80 eV. Within 1.5 eV of the Fermi level it is lowest (0.000) at the upper end of that range."]}, "run_times": {"this_property": ["Our DFT code, r²SCAN single point with density of states (4 atoms, 11×11×11 k-mesh, 21×21×21 k-mesh for the density of states): 19 s on 16 vCPUs (AMD EPYC)."]}}